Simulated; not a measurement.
{"formula": "HfPd", "space_group": "Pm-3m", "property": "optical response and colour of a metal", "method": {"name": "r²SCAN", "program": "dft", "known_error": "In our tests on 21 metals, its reflectance near 633 nm missed the measured one by 4 percentage points in the median, but by 19 to 28 in copper, TiN and AuAl₂, and in an earlier test by 38 in VN."}, "notes": ["The spectrum is that of independent particles, without local fields or spin–orbit coupling. The free electrons' damping isn't calculated, but taken as 0.1 eV. The transitions between bands are smeared by 0.1 eV, and their lifetimes, which would smooth peaks and dips, are left out.", "A reflectance is a flat surface's at normal incidence, and the colour is that of its mirror reflection in daylight. They and ε are means over polarisations. The film is free-standing and has that mean ε, and the sunlight is AM1.5G. The sphere is far smaller than the wavelength, and a value for a range is a mean over photon energy. The dip is the lowest clear local minimum from 390 to 750 nm, and its place is only rough.", "The lowest plasmon is taken as the first energy at which ε₁ rises through zero with an ε₂ under 2, or under 5 if that zero is sharp. The strongest peak of energy loss can lie far higher. Over 8 eV ε₁ often grazes zero, so the plasmon can be many eV wide, and another zero could have counted. Its energy hasn't been tested against measurement."], "structure": {"cell": {"a": 3.309}, "sites": [["Hf", "1a", 0, 0, 0], ["Pd", "1b", 0.5, 0.5, 0.5]], "relaxed_in": "r²SCAN", "starting_structure": "a calculated one from the Open Quantum Materials Database"}, "values": {"unscreened_plasma_energy_of_free_electrons_eV": 6.54, "lowest_plasmon_eV": 11.88, "interband_onset_eV": null, "reflectance_percent": {"450 nm": 27, "550 nm": 60, "633 nm": 67, "650 nm": 68}, "permittivity_at_633_nm": {"ε1": -8.9, "ε2": 8.8}, "dip_in_reflectance": {"wavelength_nm": 410, "reflectance_percent": 17}, "interband_ε2": {"0.5 eV": 57, "0.75 eV": 50, "1 eV": 20, "1.25 eV": 10, "1.5 eV": 11, "2 eV": 8.0, "3 eV": 3.1, "5 eV": 13}, "plasmonic_quality_−ε1/ε2_at_633_nm": 1.0, "colour_CIELAB": {"L*": 82, "a*": -8, "b*": 34, "C*": 35}, "sunlight_absorbed_by_an_opaque_piece_percent": 33, "daylight_through_a_10_nm_film_percent": 48, "absorption_of_a_small_sphere_in_water_um2_per_um3": {"400 to 700 nm": 35, "700 to 1350 nm": 4.6}, "mean_interband_ε2_from_800_to_2500_nm": 28}, "ground_state": {"method": "r²SCAN", "program": "dft", "energy_above_hull_meV_per_atom": 87, "magnetic_order": "none"}, "notes_on_the_results": {"notes": ["The mean ε₁ first rises through zero at 2.78 eV, but with an ε₂ of 3.3 that is too damped to count as a plasmon. With such a loss a zero counts only if its width is under a fifth of its energy, and this one's width is 0.56 eV. The lowest zero that is sharp, or has little loss, is the plasmon at 11.88 eV.", "Up to 8 eV, the mean ε₂ of the transitions between bands has local peaks of 15 at 4.7 eV and 11 at 5.8 eV. It is already over 1 at 0.3 eV, the lowest energy that is looked at, so no onset is given. A clear window, in which it stays under 1 just above the plasmon, is looked for only where the plasmon lies under 5 eV.", "Between 0.5 and 5 eV, a small sphere of it in water absorbs with its most prominent peak at 2.52 eV, where its cross-section for each volume is 67 μm² per μm³ and ε is −3.0 + 3.9i. The sphere's plasmon needs ε₁ near −3.5 and a small ε₂.", "The remaining notes are on the crystal's structure and ground state.", "The crystal lies 87 meV per atom above another structure of this formula, one built by analogy in space group Cmcm."]}, "run_times": {"this_property": ["r²SCAN single point with independent-particle optics (2 atoms, 1,458 k-points, 22 empty bands): 50 s on 4 vCPUs (AMD EPYC)."]}}